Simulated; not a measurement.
{"formula": "SrTi2O5", "space_group": "C2", "property": "Seebeck coefficient against doping and temperature", "of": {"carriers": "holes"}, "method": {"name": "Boltzmann equation at a constant relaxation time, on r²SCAN's bands with spin–orbit coupling", "program": "The DFT code and BoltzTraP2 26.3.1", "known_error": "In our only tests with gaps over 1 eV in r²SCAN, on three oxides and TiCoSb, whose gaps reach 2.2 eV, it fell short of all 14 measured coefficients, typically by a third. Our checks add no k-points between the lines that a note describes, so a value can occasionally be off by several times what they show, above all where many bands cross near an edge, as in a supercell."}, "notes": ["Each mass is that of one parabolic band with as many holes and the same conductivity or Seebeck coefficient.", "While one sign of carrier conducts, the coefficient depends on how the relaxation time changes with energy, and not on its length. The second set of values has scattering in proportion to the density of states, which in doped crystals missed measurements by more, nearly always falling short, and sometimes had the wrong sign.", "The highest power factor is sought among the dopings of 10¹⁷ to 10²¹ per cm³ that give the coefficient the carriers' own sign, and leave the Fermi level within 0.5 eV of the gap.", "Doping only moves the Fermi level in the static crystal's bands, which is crude at 10²¹ per cm³. Phonon drag and polarons are left out, and whether the crystal can be so doped or so heated isn't calculated.", "The remaining notes are on the crystal's structure and ground state.", "The gap in r²SCAN is typically 20 to 30% too narrow, by our tests."], "caution": "Some of these results are doubtful; see the notes after them.", "structure": {"cell": {"a": 16.694, "b": 3.867, "c": 9.293, "beta": 102.14}, "sites": [["Sr", "2a", 0, 0, 0], ["Sr", "4c", 0.1409, 0.0014, 0.5013], ["Ti", "4c", 0.0384, 0.5237, 0.7088], ["Ti", "4c", 0.162, 0.4955, 0.1957], ["Ti", "4c", 0.2068, 0.4926, 0.8715], ["O", "2b", 0, 0.4898, 0.5], ["O", "4c", 0.0356, 0.9899, 0.7093], ["O", "4c", 0.0512, 0.4913, 0.1911], ["O", "4c", 0.1095, 0.4956, 0.9291], ["O", "4c", 0.154, 0.4966, 0.6804], ["O", "4c", 0.1725, 0.9949, 0.1638], ["O", "4c", 0.202, 0.498, 0.3851], ["O", "4c", 0.2356, 0.9942, 0.8964]], "relaxed_in": "r²SCAN", "starting_structure": "a guess, made by putting other elements into another crystal's structure, and relaxing or resizing it with learned potentials"}, "values": {"net_doping_per_cm3": [1e+18, 1e+19, 1e+20, 1e+21], "seebeck_coefficient_microvolt_per_K": {"300 K": [689, 491, 292, 90], "600 K": [730, 532, 332, 126], "900 K": [752, 553, 354, 148]}, "seebeck_coefficient_with_scattering_by_density_of_states_microvolt_per_K": {"300 K": [720, 522, 325, 131], "600 K": [773, 575, 376, 166], "900 K": [787, 589, 389, 177]}, "seebeck_coefficient_by_axis_microvolt_per_K": {"best conducting": {"300 K": [699, 500, 301, 95], "600 K": [736, 537, 338, 130], "900 K": [755, 557, 357, 150]}, "second": {"300 K": [621, 422, 221, -4], "600 K": [652, 453, 252, 35], "900 K": [677, 478, 279, 76]}, "third": {"300 K": [645, 447, 246, 11], "600 K": [670, 472, 271, 60], "900 K": [796, 598, 405, 301]}}, "conductivity_over_relaxation_time_1e18_per_ohm_m_s": {"300 K": [0.0059, 0.059, 0.58, 5.5], "600 K": [0.0056, 0.056, 0.56, 5.5], "900 K": [0.0055, 0.055, 0.55, 5.4]}, "conductivity_over_relaxation_time_by_axis_1e18_per_ohm_m_s": {"best conducting": {"300 K": [0.016, 0.16, 1.6, 16], "600 K": [0.016, 0.16, 1.6, 16], "900 K": [0.016, 0.16, 1.6, 16]}, "second": {"300 K": [0.0022, 0.021, 0.2, 0.82], "600 K": [0.0011, 0.011, 0.11, 0.57], "900 K": [0.00076, 0.0076, 0.073, 0.46]}, "third": {"300 K": [3e-05, 0.0003, 0.0029, 0.016], "600 K": [1.9e-05, 0.00018, 0.0018, 0.011], "900 K": [1.6e-05, 0.00016, 0.0016, 0.014]}}, "fermi_level_below_the_valence_band_top_eV": {"300 K": [-0.16, -0.1, -0.04, 0.06], "600 K": [-0.35, -0.23, -0.11, 0.05], "900 K": [-0.55, -0.37, -0.18, 0.04]}, "conductivity_mass_in_electron_masses": {"300 K": [4.8, 4.8, 4.8, 5.1], "600 K": [5.0, 5.0, 5.0, 5.2], "900 K": [5.1, 5.1, 5.1, 5.2]}, "seebeck_mass_in_electron_masses": {"300 K": [4.6, 4.5, 4.4, 3.2], "600 K": [3.1, 3.1, 3.1, 2.4], "900 K": [2.5, 2.5, 2.4, 2.0]}, "highest_power_factor_over_relaxation_time_1e10_W_per_m_K2_s": {"300 K": 6.7, "600 K": 10, "900 K": 13}, "doping_at_that_power_factor_per_cm3": {"300 K": 4e+20, "600 K": 5e+20, "900 K": 7e+20}, "seebeck_coefficient_at_that_power_factor_microvolt_per_K": {"300 K": 179, "600 K": 183, "900 K": 184}, "gap_of_these_bands_eV": 2.45}, "ground_state": {"method": "r²SCAN", "program": "dft", "energy_above_hull_meV_per_atom": 11, "magnetic_order": "none"}, "notes_on_the_results": {"notes": ["The bands have a gap of 2.45 eV, against a gap of 2.45 eV without spin–orbit coupling.", "Within 0.3 eV of their top, the valence bands have maxima at the zone-boundary point k = (0.5, 0.5, −0.5) (one valley). Here k is in the reciprocal axes of the conventional cell. Valleys with a barrier of under 15 meV between them count as one. Where two bands cross, the interpolation can make the crossing look like a valley.", "The sums count the calculated bands' states within 1.2 eV of the band edges, with BoltzTraP2's limit on the Fermi function's argument (fd._FD_XMAX) set to 60. For the second set, our script finds the mean squared velocity at each energy in bins of 0.005 meV, on up to eight randomly shifted k-meshes.", "BoltzTraP2 interpolated the bands from 279 k-points that symmetry leaves distinct, and misses further points near the edges by about 1 meV. The crystal's lattice planes lie up to 9.1 Å apart, so each k-point near a band edge was put on a line of 12 across the zone, at right angles to those planes. As a check, the sums were repeated with lines of half as many, and with a Fourier series that is smoother from one line to the next, each time with other random shifts. That changes the given tables of Seebeck coefficients and conductivities by 2% or less, with a coefficient's size taken as at least 86 μV/K and at most 500.", "The values without an axis are for grains of all orientations side by side. In so low a symmetry the axes are the conductivity's principal ones, which are found anew at each doping and temperature. It can conduct under 5% as well along the second and along the third as it does at best, so the coefficient there is of little use."]}, "run_times": {"this_property": ["r²SCAN+SOC single point with band energies, 2 runs (24 atoms, 36 k-points): 30 s (bands at 43 k-points) and 96 s (bands at 95 k-points) on 16 vCPUs (AMD EPYC).", "r²SCAN+SOC single point with band energies (24 atoms, 36 k-points, bands at 187 k-points): 6.3 min on 16 vCPUs (Intel Xeon).", "BoltzTraP2, band interpolation and Boltzmann transport, 3 runs (24 atoms, 30 bands): from 26 s to 34 s (both of those: 279 irreducible k-points) on 4 vCPUs (AMD EPYC), summing to 87 s.", "BoltzTraP2, band interpolation and search for valleys (24 atoms, 30 bands, 98 irreducible k-points): 2 s on 4 vCPUs (AMD EPYC).", "Together these used 2.3 vCPU-hours."]}}